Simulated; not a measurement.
{"formula": "Sr2LaRh", "space_group": "R3m", "property": "electric field gradients and quadrupole couplings", "method": {"name": "r²SCAN", "program": "dft", "known_error": "In our tests on 74 crystals, 83 quadrupole couplings of various elements lay typically 10% from the measured ones, and within 25% four times in five, though small ones can be far off."}, "notes": ["The gradients are for atoms at rest. Vzz is the tensor's principal value of largest size. A coupling is the size of eQVzz/h, for the isotope's tabulated quadrupole moment Q (Stone, IAEA, INDC(NDS)-0833, 2021). A site's number counts its element's sites in the structure's order."], "caution": "Some of these results are doubtful; see the notes after them.", "values": {"sites": {"Sr1": {"Vzz_1e21_V_per_m2": -0.48, "asymmetry": 0.0, "isotope": "87Sr", "quadrupole_coupling_size_MHz": 3.51, "highest_NQR_line_MHz": 0.585}, "Sr2": {"Vzz_1e21_V_per_m2": -1.07, "asymmetry": 0.0, "isotope": "87Sr", "quadrupole_coupling_size_MHz": 7.86, "highest_NQR_line_MHz": 1.31}, "La": {"Vzz_1e21_V_per_m2": -0.02}, "Rh": {"Vzz_1e21_V_per_m2": -2.7, "asymmetry": 0.0}}}, "structure": {"cell": {"a": 4.215, "c": 31.728}, "sites": [["Sr", "3a", 0, 0, 0], ["Sr", "3a", 0, 0, 0.2162], ["La", "3a", 0, 0, 0.435], ["Rh", "3a", 0, 0, 0.7267]], "relaxed_in": "r²SCAN", "starting_structure": "a calculated one from the Alexandria database"}, "ground_state": {"method": "r²SCAN", "program": "dft", "energy_above_hull_meV_per_atom": 89, "magnetic_order": "none"}, "notes_on_the_results": {"notes": ["At La, a coarser mesh of k-points changes the gradient by 95%.", "At Sr1, Sr2 and Rh, a coarser mesh of k-points may change the gradient by up to a quarter, or by 0.04 × 10²¹ V/m² where it is small.", "At La the asymmetry comes out as 0.00, with Vzz along c, and 139La's coupling and highest NQR line as 0.098 and 0.021 MHz. Only Vzz is given as a value, and it shows only that the gradient is near zero, since in a metal so small a one may be mostly the k-mesh's noise."]}, "run_times": {"this_property": ["r²SCAN single point with electric field gradients, 2 runs (4 atoms): 14 s (2,646 k-points) and 30 s (8,000 k-points) on 16 vCPUs (Intel Xeon)."]}}